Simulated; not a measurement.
{"property": "cleavage", "host": "CuAu", "host_structure": "L1₀", "plane": "(1 1 1)", "series": ["The cleavage of L1₀ CuAu", "The cleavage of L1₀ crystals on (1 1 1)"], "definition": "The work of separation is the energy to part the crystal at a cut, per unit area, and so is the sum of the two new faces' energies. The rigid one moves the two sides apart with no atom relaxed, and the traction is its slope with the opening. The cut is the one with the lowest relaxed work that was found in the plane's own cell, and the lowest work also counts any wider cell that was searched. Griffith's toughness is the stress intensity at which a sharp mode-I crack on this plane releases the lowest work, by anisotropic elasticity in plane strain. It is given as a range over the directions of the crack's front. It leaves out lattice trapping and plastic flow, so a ductile metal's real toughness is far higher. The z axis is the plane's normal, so a slab's upper face is (1 1 1).", "method": "r²SCAN in VASP 6.6.1 (a patched build), on 14 atoms that are 15.6 Å thick, in a cell of 2.84 × 4.58 Å, with about 12.5 Å of vacuum once they're apart. The learned potential PET-MAD ranked 2 cuts of the plane's own cell, and searched the lowest for other forms, in 34 relaxations from shakes and bursts of heat. It searched 3 doubled cells and the 2×2 one likewise, for reconstructions and stepped cuts, in 562 more. r²SCAN then relaxed the starts that are listed, and every value and structure here is DFT's. No atom was added or removed, and a reconstruction of a longer period would be missed. Proposed forms in which a layer peels off were left out, since in a metastable crystal they begin another phase. So were clean faces on which the search's heat or hard shakes had put an atom on another element's site, or sunk one metal below another, which takes diffusion. The slab's middle, with 2 of its atoms, was held as in the crystal. The rest was relaxed on 64 k-points, and the energy is on 162 k-points, with Methfessel–Paxton smearing of 0.2 eV and, where its faces differ, a dipole correction. A relaxation had that only if the slab has a gap and its two vacuum levels differ by over 1 eV. The closed cell has the same points in the plane, and its cut was opened by lengthening its third vector, with fewer points along that as it opens, which can move the curve's tail by up to 3% of the work. All values are from plane waves to 600 eV and the PAW datasets Cu_GW and Au_sv_GW. Stresses were corrected for the basis's Pulay stress. The clean cells were run without spin. PBEsol, RPBE and r²SCAN+rVV10 repeated the key energies, and the traction at r²SCAN's peak, as single points on its structures, strained to their own lattices, but for r²SCAN+rVV10, which is on r²SCAN's. The other functionals had the starting moments of r²SCAN's magnetic states, and tried no others. Bader's charges are from critic2. Neighbours are listed out to 3.29 Å, or to 1.22 times the nearest one's distance if that is more, and gaps are those on the k-mesh. There is no spin–orbit coupling, zero-point motion or temperature.", "known_errors": "The main method missed its check against published measurements, most of them taken from abstracts or at second hand: Griffith's toughness was off by 64% (1.3 MPa√m) at the median of 12 measured planes of metallic crystals, and too low in 9, as plastic flow adds to the real one, and the order was right in 60% of the pairs whose measurements differ by over 30%. The plane of lowest toughness was one that is seen to cleave most readily in 36 of 47 crystals. In a sample of planes, a finer k-mesh or a thicker slab moved the work by under 1%, but by 3% where a face reconstructs deeply. Single points in a second code, our DFT code, on the same structures gave most works within 2%, and all within about 4%. With dispersion a slab still attracts its images: twice the vacuum raised such functionals' works by up to 0.013 J/m², which is 3% of a layered crystal's. A harder search of the wider cells was then added wherever a wider form competes, except in metallic elements, but such a plane may have a still lower one. The traction is that of the cut of the lowest rigid work, and on the learned potential another cut's peak is over 10% lower in 4% of planes.", "rigid_work_of_separation_J_per_m2": {"r2SCAN": 2.27, "PBEsol": 2.51, "RPBE": 1.531, "r2SCAN+rVV10": 2.9}, "relaxed_work_of_separation_J_per_m2": {"r2SCAN": 2.23, "PBEsol": 2.47, "RPBE": 1.493, "r2SCAN+rVV10": 2.86}, "agreement_on_the_lowest_work": "The methods span 1.37 J/m², or 60% of their mean size.", "peak_traction_GPa": {"r2SCAN": 16.3, "PBEsol": 19.0, "RPBE": 13.0, "r2SCAN+rVV10": 18.3}, "agreement_on_the_traction": "The methods span 6 GPa, or 36% of their mean size.", "opening_at_the_peak_r2SCAN_ang": 0.45, "Griffith_toughness_r2SCAN_MPa_sqrt_m": [0.397, 0.508], "stiffness_along_the_normal_r2SCAN_GPa": 220, "cut": {"bonds_broken_in_the_cell": "4 Cu–Au of 2.70 Å, 1 Cu–Cu of 2.84 Å, 1 Au–Au of 2.84 Å", "outermost_atoms": "1 Cu + 1 Au on both faces", "gap_between_its_atomic_planes_ang": 2.23, "bonds_broken_per_nm2": 46.1, "rigid_work_per_broken_bond_r2SCAN_eV": 0.31}, "perfect_crystal_r2SCAN": {"space_group": "P4/mmm (123)", "conventional_cell_to_which_the_indices_refer": {"a_ang": 4.023, "c_ang": 3.589}, "atoms": [{"element": "Cu", "neighbours_ang": "8 Au at 2.695, 4 Cu at 2.845", "bader_charge_e": 0.34}, {"element": "Au", "neighbours_ang": "8 Cu at 2.695, 4 Au at 2.845", "bader_charge_e": -0.34}]}, "rigid_opening_r2SCAN": {"columns": ["opening_ang", "energy_J_per_m2", "traction_GPa"], "rows": ["0 | 0.0 | -0.04", "0.15 | 0.085 | 10.4", "0.3 | 0.28 | 15.0", "0.45 | 0.517 | 16.3", "0.6 | 0.758 | 15.8", "0.8 | 1.054 | 13.8", "1.05 | 1.362 | 11.1", "1.4 | 1.679 | 7.48", "1.9 | 1.962 | 4.21", "2.6 | 2.158 | 1.74", "3.6 | 2.249 | 0.47", "apart | 2.273 | –"]}, "starts_on_the_coarser_mesh_r2SCAN": [{"start": "the rigid cut", "work_J_per_m2": 2.23, "ended": "as the one given"}, {"start": "a shake of the best", "work_J_per_m2": 2.22}], "relaxed_slab_r2SCAN": {"work_function_eV": 4.94, "outermost_atoms_of_either_face": [{"element": "Au", "depth_ang": 0.0, "moved_outwards_ang": 0.06, "moved_sideways_ang": 0.18, "neighbours_ang": "4 Cu at 2.674, 2 Cu at 2.728, 2 Au at 2.845, 1 Au at 2.943", "bader_charge_e": -0.36}, {"element": "Cu", "depth_ang": 0.12, "moved_outwards_ang": -0.06, "moved_sideways_ang": 0.14, "neighbours_ang": "4 Au at 2.673, 2 Au at 2.728, 1 Cu at 2.737, 2 Cu at 2.845", "bader_charge_e": 0.31}, {"element": "Cu", "depth_ang": 2.22, "moved_outwards_ang": 0.07, "moved_sideways_ang": 0.15, "neighbours_ang": "2 Au at 2.678, 6 Au at 2.696, 1 Cu at 2.737, 2 Cu at 2.845, 1 Cu at 3.047", "bader_charge_e": 0.37}, {"element": "Au", "depth_ang": 2.33, "moved_outwards_ang": -0.04, "moved_sideways_ang": 0.15, "neighbours_ang": "2 Cu at 2.661, 2 Cu at 2.678, 4 Cu at 2.698, 2 Au at 2.845, 1 Au at 2.902, 1 Au at 2.943", "bader_charge_e": -0.33}], "structure": {"cell_ang": [[2.845, 0.0, 0.0], [0.0, 4.579, 0.0], [0.0, 0.0, 25.9]], "atoms_ang": ["Cu 0.000 -1.622 6.313", "Au -1.422 0.702 6.191", "Cu 0.000 -3.386 8.406", "Au -1.422 -1.097 8.519", "Cu 0.000 -5.340 10.744", "Au -1.422 -3.049 10.666", "Cu 0.000 -7.068 12.938", "Au -1.422 -4.779 12.938", "Cu 0.000 -8.796 15.132", "Au -1.422 -6.508 15.209", "Cu 0.000 -10.751 17.469", "Au -1.422 -8.460 17.356", "Cu 0.000 -12.514 19.563", "Au -1.422 -10.259 19.685"]}}, "run_times": ["r²SCAN relaxation of the crystal, in VASP (2 atoms): 248 s on 16 vCPUs (AMD EPYC).", "a search of cuts and their faces on the learned potential PET-MAD (14 atoms): 100 s on 16 vCPUs (AMD EPYC).", "r²SCAN relaxation of a slab, in VASP (14 atoms): 2,204 s on 16 vCPUs (AMD EPYC).", "r²SCAN relaxation of a slab, from a shake, in VASP (14 atoms): 1,219 s on 16 vCPUs (AMD EPYC).", "r²SCAN single point of the closed cell, in VASP (14 atoms): 891 s on 16 vCPUs (AMD EPYC).", "r²SCAN single point of a slab, in VASP, 2 runs (14 atoms): 492 to 744 s each on 16 vCPUs (AMD EPYC).", "r²SCAN single point of a partly opened cut, in VASP, 10 runs (14 atoms): 551 to 1,240 s each on 16 vCPUs (AMD EPYC, Intel Xeon).", "PBEsol relaxation of the crystal, in VASP (2 atoms): 95 s on 16 vCPUs (AMD EPYC).", "PBEsol single point of the closed cell, in VASP (14 atoms): 425 s on 16 vCPUs (AMD EPYC).", "PBEsol single point of a slab, in VASP, 2 runs (14 atoms): 290 to 445 s each on 16 vCPUs (AMD EPYC, Intel Xeon).", "PBEsol single point of a partly opened cut, in VASP (14 atoms): 374 s on 16 vCPUs (Intel Xeon).", "RPBE relaxation of the crystal, in VASP (2 atoms): 138 s on 16 vCPUs (AMD EPYC).", "RPBE single point of the closed cell, in VASP (14 atoms): 416 s on 16 vCPUs (AMD EPYC).", "RPBE single point of a slab, in VASP, 2 runs (14 atoms): 355 to 528 s each on 16 vCPUs (AMD EPYC).", "RPBE single point of a partly opened cut, in VASP (14 atoms): 635 s on 16 vCPUs (AMD EPYC).", "r²SCAN+rVV10 single point of the closed cell, in VASP (14 atoms): 1,475 s on 16 vCPUs (AMD EPYC).", "r²SCAN+rVV10 single point of a slab, in VASP, 2 runs (14 atoms): 454 to 596 s each on 16 vCPUs (AMD EPYC, Intel Xeon).", "r²SCAN+rVV10 single point of a partly opened cut, in VASP (14 atoms): 913 s on 16 vCPUs (AMD EPYC).", "a search of faces in a wider cell on the learned potential PET-MAD, 4 runs (28 to 56 atoms): 270 to 1,265 s each on 16 vCPUs (AMD EPYC).", "r²SCAN phonons and stiffness of the unstrained crystal, in VASP (32 atoms): 3,026 s on 32 vCPUs (Intel Xeon)."]}